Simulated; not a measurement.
{"step": "Al(CH3CH(CH2)CH3)F2* → Al(CH3CH(CH2)CH3)F* + F*", "abbreviations": {"CH3CH(CH2)CH3": "isobutyl, C4H9"}, "face": "NiAl(110)", "about": "Part of a network of reactions for the thermal atomic layer deposition of NiAl on itself. The slab was cut from the crystal at rev-vdW-DF2's lattice (a = 2.881 Å), and is 6.2 Å thick, with its lowest 50% of atoms held and Al and Ni outermost. In rev-vdW-DF2 it had the lowest surface energy of 8 endings of 5 low-index faces that aren't polar, each in its smallest cell, at chemical potentials midway between those of the film's equilibria with its two neighbouring solids. In rev-vdW-DF2's tests of this slab with Cl, CO and an adatom, a finer k-mesh than the energies' moved an energy of adsorption by up to 0.02 eV (1.2%), a wider cell (where the site was the same) by 0.01 eV (1.1%), and more held layers by 0.04 eV (2.9%), where the percentages are of those energies' mean size.", "method": "Plane-wave PAW DFT in our DFT code. rev-vdW-DF2 made the structures and vibrations, from starts that learned potentials proposed, and r²SCAN+rVV10, optB88-vdW and RPBE are single points on those structures. optB88-vdW is close kin to rev-vdW-DF2, so their agreement shows little, and RPBE has no dispersion, so it binds large fragments too weakly. A star marks what is adsorbed. Each fragment is alone in its cell on a clean face, where a film that grows is crowded and rough. Energies are electronic, with no zero-point energy unless they say so. The slab is Al32Ni32, with its lowest 32 atoms held, in a cell of 0.94 nm² by 25 Å, with a dipole correction. Its k-mesh is 2×2 shifted for structures and 3×3 for energies, which are extrapolated from a Gaussian smearing of 0.2 eV. Each energy had a search for lower electronic states. rev-vdW-DF2's also tested for a magnet, and the other methods have spin only where it found one. Wavenumbers are with the slab held still, so by the reduced mass the stretch of a bond to one of its atoms is too low, by up to about half where that atom is much the lighter. Reactants and products are each at their lowest found, and apart, from runs that aren't among those timed here. Free molecules and solids were relaxed in rev-vdW-DF2 too, in cells and meshes of their own, and each method has one cutoff for them and the slab. Atoms count as bonded within 1.22 times the sum of their covalent radii plus 0.1 Å, and hollows of different stacking aren't told apart.", "search": "The learned potential PET-MAD began 18 scans and 40 guesses with the bonds half made, and refined the lowest, which it also tried at 24 other places. Another learned potential climbed from 32 copies of the lowest tops. DFT tried 5 of the lowest paths, and a lower one may exist. Moves between sites and conformers are taken to be faster than the step. One calculator jumped between all these structures, which is the likely cause of any warning on its trajectory's energy.", "known_errors": ["Against 15 barriers of small molecules on Ru, Rh, Ir and NiAl, derived from measurements (three are those of functionals that match molecular beams, one of them RPBE), the mean absolute error was 0.41 eV (46% of the mean size) in rev-vdW-DF2, 0.50 (55%) in r²SCAN+rVV10, 0.35 (39%) in optB88-vdW and 0.16 (18%) in RPBE. On average rev-vdW-DF2 put the 7 from the gas 0.56 eV (77%) too low, the 5 splittings on the surface 0.29 eV (31%) too low and the 3 recombinations 0.28 eV (22%) too high. In rev-vdW-DF2, 29 differences between them of over 0.2 eV (0.87 on average) were 58% off, and 86% had the right sign. So rev-vdW-DF2 missed our pass mark (0.2 eV and 25%, with differences under 50% off and 85% right in sign). RPBE met it. Trends between faces are barely tested. No measured case had a halogen, a precursor or a large ligand, or was on Mo or a silicide.", "In all 26 whole reactions that were checked against tabulated enthalpies (of metal halides, carbonyls and RuO₄), all four methods put the way from the gaseous precursor to the film too far uphill, by a mean 1.6 to 1.9 eV a molecule (47% to 57% of the mean size). Their spread doesn't show this error, and how it's shared among the steps is unknown.", "A random 162 steps were searched again on PET-MAD alone, about three times as hard and from another seed. In rev-vdW-DF2 its top was over 0.1 eV lower (about 14% of a typical barrier) in 24, and that much higher in 11. Only 10 of the lower ones were converged saddles that lead to the products, and those were at most 0.5 eV lower.", "As a test of the program alone, VASP made r²SCAN+rVV10 single points on the same structures for 1099 steps of smaller fragments without spin. Its barriers differed from our DFT code's by a mean 0.004 eV (0.6% of their mean size), and by at most 0.03."], "outcome": "In DFT a rough band between a minimum of the reactants and one of the products showed no saddle above both, so the top is the highest minimum on it.", "top_above_the_reactants_eV": {"rev-vdW-DF2": 0.68, "r²SCAN+rVV10": 0.73, "optB88-vdW": 0.68, "RPBE": 0.58, "range": "0.15 eV, 22% of their mean size (0.05 eV without RPBE)"}, "top_above_the_free_molecule_eV": {"rev-vdW-DF2": -1.23, "r²SCAN+rVV10": -1.47, "optB88-vdW": -1.33, "RPBE": -0.3, "range": "1.17 eV, 108% of their mean size (0.24 eV without RPBE)", "signs": "agree"}, "reaction_energy_eV": {"rev-vdW-DF2": 0.75, "r²SCAN+rVV10": 0.84, "optB88-vdW": 0.77, "RPBE": 0.63, "range": "0.21 eV, 28% of their mean size (0.09 eV without RPBE)", "signs": "agree"}, "rates": {"about": "By transition-state theory, at kT/h over the highest in free energy of the top and the two sides, with no tunnelling, diffusion or count of equivalent paths. Where two fragments meet, a constant is per site, and is to be multiplied by both coverages. The adsorbate's atoms vibrate harmonically on a rigid slab, with imaginary modes and those under 50 cm⁻¹ raised to that, which understates the entropy of what is loosely bound.", "°C": [200, 300, 400], "forward": {"rev-vdW-DF2_zero_point_change_to_the_top_eV": -0.01, "rev-vdW-DF2_prefactor_over_the_top_at_300_°C_per_s": "6.3e+13", "log10_rate_constant_per_s": {"rev-vdW-DF2": [6.2, 7.6, 8.7], "r²SCAN+rVV10": [5.2, 6.8, 8.0], "optB88-vdW": [6.0, 7.5, 8.5], "RPBE": [7.5, 8.7, 9.6], "range": [2.3, 1.9, 1.6], "range_without_RPBE": [1.0, 0.8, 0.7]}}, "backward": {"rev-vdW-DF2_zero_point_change_to_the_top_eV": 0.01, "rev-vdW-DF2_prefactor_over_the_top_at_300_°C_per_s": "7.2e+12", "log10_rate_constant_per_s": {"rev-vdW-DF2": [13.0, 13.1, 13.1], "r²SCAN+rVV10": [13.0, 13.1, 13.1], "optB88-vdW": [13.0, 13.1, 13.1], "RPBE": [13.0, 13.1, 13.1], "range": [0.0, 0.0, 0.0], "range_without_RPBE": [0.0, 0.0, 0.0]}}, "from_the_gas": {"about": "Of an ideal gas that is trapped at every collision, and then either leaves or takes this step, on 15 sites a nm².", "collisions_per_site_and_s_at_10_Pa": [7300.0, 6600.0, 6100.0], "log10_chance_per_collision": {"rev-vdW-DF2": [0.0, 0.0, 0.0], "r²SCAN+rVV10": [0.0, 0.0, 0.0], "optB88-vdW": [0.0, 0.0, 0.0], "RPBE": [-2.0, -2.2, -2.4], "range": [2.0, 2.2, 2.4], "range_without_RPBE": [0.0, 0.0, 0.0]}}}, "in_rev-vdW-DF2": {"apart": {"Al(CH3CH(CH2)CH3)F2*": "Al to 2 Al and 1 Ni; F to 1 Al (×2)", "Al(CH3CH(CH2)CH3)F*": "Al to 2 Al and 2 Ni; F to 1 Al", "F*": "F to 1 Al"}, "along_the_path": {"before": {"eV_against_the_top_on_the_structures_mesh": -0.59, "parting_Al1–F15_Å": 1.83, "bonded": "Al to 2 Al and 1 Ni; F to 1 Al (×2)"}, "top": {"eV_against_the_top_on_the_structures_mesh": 0.0, "parting_Al1–F15_Å": 3.29, "bonded": "Al to 2 Al and 2 Ni; F to 1 Al (×2)"}, "after": {"eV_against_the_top_on_the_structures_mesh": 0.0, "parting_Al1–F15_Å": 3.29, "bonded": "Al to 2 Al and 2 Ni; F to 1 Al (×2)"}}, "at_the_top": {"bonds_to_the_slab_Å": {"Al1–Ni(s)": [2.4, 2.58], "Al1–Al(s)": [2.76, 2.93], "F15–Al(s)": [1.71], "F16–Al(s)": [1.91]}, "own_bonds_Å": {"Al1–C2": 1.97, "C2–C5": 1.54, "C5–C7": 1.53, "C5–C11": 1.53, "Al1–F16": 1.82}, "bader_charge_e": -0.58, "bader_charges_e": {"Al1": 1.93, "C2": -0.69, "C5": 0.09, "C7": 0.01, "C11": 0.02, "F15": -0.89, "F16": -0.95}, "work_function_eV": {"clean": 4.89, "with_it": 4.9}, "d_band_centre_of_the_bonded_atoms_when_clean_eV": -1.53, "largest_move_of_a_slab_atom_Å": 0.26, "wavenumbers_cm-1": "24 39 59 67 89 95 100 137 159 165 224 249 272 316 344 365 477 504 534 609 661 787 907 941 944 994 1010 1154 1166 1180 1289 1315 1352 1369 1386 1430 1443 1452 1457 2876 2895 2909 2934 2936 2971 2994 3001 3002", "structure_Å": "Al1 0.00 0.00 1.89; C2 -0.77 0.49 3.64; H3 -1.75 0.95 3.42; H4 -0.99 -0.46 4.16; C5 0.06 1.42 4.55; H6 -0.56 1.62 5.45; C7 0.35 2.76 3.87; H8 -0.57 3.24 3.50; H9 1.03 2.62 3.01; H10 0.84 3.46 4.56; C11 1.35 0.74 5.01; H12 1.15 -0.21 5.51; H13 2.02 0.55 4.16; H14 1.90 1.39 5.71; F15 3.09 1.12 1.96; F16 1.33 -1.23 2.00; Al(s) 1.59 -1.38 0.11; Al(s) -1.89 1.11 -0.06; Ni(s) -0.98 -1.21 -0.16; Ni(s) 0.58 1.02 -0.20; Al(s) 3.14 1.09 0.25"}}, "notes": ["No barrier was sought between the gas and its adsorbed state.", "In rev-vdW-DF2, r²SCAN+rVV10, optB88-vdW, RPBE the top lies below the reactants or the products, so the barrier is only the rise to the higher of those."], "run_times": ["a search for a fragment's poses with the learned potential PET-MAD (80 atoms): 492 s on 16 vCPUs (AMD EPYC).", "a search for a step's saddles with the learned potential PET-MAD (80 atoms): 634 s on 16 vCPUs (AMD EPYC).", "rev-vdW-DF2 search for a saddle and its ends in our DFT code, with the learned potential PET-MAD choosing the steps, 2 runs (80 atoms): 186 to 783 s each on 16 vCPUs (AMD EPYC).", "rev-vdW-DF2 relaxation of a slab in our DFT code (64 atoms): 23 s on 16 vCPUs (AMD EPYC).", "rev-vdW-DF2 single point on a slab in our DFT code, with a search for lower electronic states, 3 runs (64 to 80 atoms): 12 to 166 s each on 16 vCPUs (AMD EPYC).", "r²SCAN+rVV10 single point on a slab in our DFT code, with a search for lower electronic states, 2 runs (64 to 80 atoms): 68 to 91 s each on 16 vCPUs (AMD EPYC).", "optB88-vdW single point on a slab in our DFT code, with a search for lower electronic states, 2 runs (64 to 80 atoms): 25 to 29 s each on 16 vCPUs (AMD EPYC).", "RPBE single point on a slab in our DFT code, with a search for lower electronic states, 2 runs (64 to 80 atoms): 17 to 33 s each on 16 vCPUs (AMD EPYC).", "searches for saddles and their ends with a learned potential, and not DFT (80 atoms): 20 s on one shared H100.", "rev-vdW-DF2 force constants of an adsorbate by finite differences in our DFT code, 3 runs (80 atoms): 276 to 358 s each on 16 vCPUs (AMD EPYC)."]}